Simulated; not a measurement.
{"formula": "Ce2PH2Cl", "space_group": "P-3m1", "property": "electric field gradients and quadrupole couplings", "method": {"name": "r²SCAN", "program": "dft", "known_error": "In our tests on 74 crystals, none a known magnet or with a U, 83 quadrupole couplings lay typically 10% from the measured ones, but small ones can be far off, and in four salts with nearly degenerate d orbitals Fe's Mössbauer splittings were mostly 1.6 to 3 times too large."}, "notes": ["The gradients are for atoms at rest. Vzz is the tensor's principal value of largest size. A coupling is the size of eQVzz/h, for the isotope's tabulated quadrupole moment Q (Stone, IAEA, INDC(NDS)-0833, 2021).", "Spin–orbit coupling is left out, which can move the gradients at and beside Ce. In our tests it moved some heavy elements' by next to nothing, and Bi's in Bi₂Se₃ by over half.", "The gradients are those of the magnetic state, whose order, uneven filling of the orbitals or slight distortion can give a site a gradient or an asymmetry that the structure's symmetry forbids. Where it makes a site's atoms differ, the largest is given. An NQR line leaves out the hyperfine field of that order, which would split it.", "Our tests had no ²H.", "The remaining notes are on the crystal's structure and ground state.", "r²SCAN leaves the 4f electron of trivalent Ce at the Fermi level, which can make an insulator a metal. A partly filled 4f shell has several states in r²SCAN, and a calculation can end in one that is up to 0.1 eV per atom above the lowest.", "Beside the open 4f shell of trivalent Ce, Eu or Yb, the gap in r²SCAN usually opens at the 4f levels, and was 4 to 8 times too narrow in our tests on five oxides.", "r²SCAN can choose the wrong magnetic order, or give one to a crystal that really has none."], "caution": "The crystal's structure or ground state is in some doubt; see the notes after the results.", "structure": {"cell": {"a": 4.027, "c": 7.842}, "sites": [["Ce", "2d", "1/3", "2/3", 0.2288], ["P", "1a", 0, 0, 0], ["H", "2d", "1/3", "2/3", 0.7394], ["Cl", "1b", 0, 0, 0.5]], "relaxed_in": "r²SCAN", "starting_structure": "a calculated one from the Alexandria database"}, "values": {"sites": {"Ce": {"Vzz_1e21_V_per_m2": null}, "P": {"Vzz_1e21_V_per_m2": -0.36, "asymmetry": 0.34}, "H": {"Vzz_1e21_V_per_m2": -0.38, "asymmetry": 0.0, "isotope": "2H", "quadrupole_coupling_size_MHz": 0.026, "highest_NQR_line_MHz": 0.02}, "Cl": {"Vzz_1e21_V_per_m2": 2.19, "asymmetry": 0.02, "Vzz_axis": "along c", "isotope": "35Cl", "quadrupole_coupling_size_MHz": 4.32, "highest_NQR_line_MHz": 2.16}}}, "ground_state": {"method": "r²SCAN", "program": "dft", "energy_above_hull_meV_per_atom": 16, "magnetic_order": "ferromagnetic", "kind_of_order_is_decided_in_this_method": false}, "notes_on_the_results": {"notes": ["In 10²¹ V/m², Vzz comes out as +12.2 (asymmetry 0.01) at Ce. That isn't given as a value, since the f shell may be partly filled, and this calculation can't be relied on for which of its orbitals are filled.", "By Löwdin's projections, Cl's p orbital along the axis of Vzz holds 1.77 electrons, and the two across it 1.82 each on average. These counts move charge from anions to cations, so they compare only between sites with like neighbours, and to about 0.03 electron. In our tests an imbalance of under 0.2 electron followed the gradient poorly.", "The remaining notes are on the crystal's structure and ground state.", "The magnetic order is undecided, since the lowest states are too close to rank with confidence.", "The gap depends on the order: in r²SCAN and on the same k-points, another state, with opposed spins and no net moment, has a gap that is 0.18 eV wider.", "A distortion to a lower symmetry strains the crystal by up to 0.5% and shifts atoms by up to 0.02 Å, which is averaged out in the structure that is given."]}, "run_times": {"this_property": ["r²SCAN single point with electric field gradients (12 atoms, 168 k-points, spin-polarised): 89 s on 16 vCPUs (Intel Xeon).", "r²SCAN single point (12 atoms, 168 k-points, spin-polarised): 77 s on 16 vCPUs (Intel Xeon).", "Together these used 44 vCPU-minutes."]}}